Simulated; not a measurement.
{"formula": "Ba5Ta4O15", "space_group": "P-3m1", "property": "relaxed structure and ground state", "method": {"name": "MS2", "program": "VASP 6.6.1", "in_general": "The crystal is relaxed with density functional theory in VASP, a plane-wave PAW code, using MS2, a meta-GGA functional, with spin. DFT starts from a learned potential's guess (PET-MAD or PET-OMat) where that lies near the starting structure, and from the starting structure too where the guess goes far. A few collinear magnetic orders are tried wherever a moment survives, and the relaxation keeps the starting symmetry unless such an order lowers it. All this is at 0 K, for perfectly ordered crystals, without zero-point energy, spin–orbit coupling, a Hubbard U or long-range dispersion forces. VASP gives the energies, forces and stresses, and our own optimiser moves the atoms and the cell, with the stress corrected for the finite cutoff. In our tests, runs on one structure settled in states up to 0.17 eV per atom apart, and volumes were up to 8% too small."}, "structure": {"cell": {"a": 5.783, "c": 11.827}, "sites": [["Ba", "1a", 0, 0, 0], ["Ba", "2d", "1/3", "2/3", 0.2114], ["Ba", "2d", "1/3", "2/3", 0.5685], ["Ta", "2c", 0, 0, 0.3135], ["Ta", "2d", "1/3", "2/3", 0.8964], ["O", "3e", 0.5, 0, 0], ["O", "6i", 0.1639, 0.8361, 0.3861], ["O", "6i", 0.1686, 0.8314, 0.8093]], "relaxed_in": "MS2", "starting_structure": "a measured one from the Crystallography Open Database", "before_relaxation": {"space_group": "P-3m1", "cell": {"a": 5.789, "c": 11.82}, "sites": [["Ba", "1a", 0, 0, 0], ["Ba", "2d", "1/3", "2/3", 0.2128], ["Ba", "2d", "1/3", "2/3", 0.5696], ["Ta", "2c", 0, 0, 0.3141], ["Ta", "2d", "1/3", "2/3", 0.8971], ["O", "3e", 0.5, 0, 0], ["O", "6i", 0.1641, 0.8359, 0.3841], ["O", "6i", 0.1679, 0.8321, 0.8078]]}}, "values": {"volume_Å3_per_atom": 14.27, "density_g_per_cm3": 8.0, "formation_energy_eV_per_atom": -3.11, "band_gap_eV": 3.35, "least_direct_gap_eV": 3.38, "magnetic_order": "none"}, "measured": ["Measured at 298 K: a = 5.789 Å and c = 11.820 Å (Hojamberdiev et al., Dalton Transactions, 2016; COD 7039792). The relaxed volume is 0.1% smaller. In the measured cell, the relaxed fractional coordinates put every atom within 0.03 Å of its measured place."], "notes_on_the_results": {"notes": ["Relaxed Ba₅Ta₄O₁₅: space group P-3m1, 24 atoms in the primitive cell, 14.27 Å³ per atom, 8.00 g/cm³", "Neighbours: Ba1 and Ba2 have 12 O at 2.67 to 3.01 Å [BaO₁₂ cuboctahedron]. Ba3 has 12 O (3 at 2.74, 6 at 2.94 and 3 at 3.29 Å) [BaO₁₂ anticuboctahedron]. Ta1 has 6 O (3 at 1.85 and 3 at 2.23 Å) [TaO₆ octahedron, uneven bonds, angles 82 to 100°]. Ta2 has 6 O (3 at 1.95 and 3 at 2.07 Å) [TaO₆ octahedron, angles 88 to 95°]. O1 has 2 Ta at 2.07 Å (180° apart) and 4 Ba (2 at 2.89 and 2 at 3.01 Å). O2 has 1 Ta at 1.85 Å and 4 Ba (1 at 2.67, 1 at 2.74 and 2 at 2.94 Å). O3 has 2 Ta at 1.95 and 2.23 Å (171° apart) and 4 Ba (1 at 2.82, 2 at 2.90 and 1 at 3.29 Å). The shortest Ba–Ta distance is 3.55 Å and Ba–Ba 3.71 Å.", "Formation energy: −3.110 eV per atom, from bcc Ba (space group Im-3m), bcc Ta (space group Im-3m) and O₂ molecules.", "Magnetism: no moments survive from a start with parallel spins.", "Band gap (MS2): 3.35 eV, indirect, from A to Γ. At their nearest, the two edges' k-points lie 0.27 Å⁻¹ apart. The least direct gap is 3.38 eV, at A."]}, "run_times": {"this_calculation": ["VASP, MS2 single point (24 atoms, 36 k-points, spin-polarised, light settings): 16 min on 4 vCPUs (AMD EPYC).", "VASP, MS2 single point (24 atoms, 75 k-points): 2.5 min on 16 vCPUs (Intel Xeon).", "The learned potential PET-OMat, finite-difference Hessian to precondition DFT's relaxation (24 atoms): 13 s on 4 vCPUs (Intel Xeon).", "VASP, MS2 relaxation (24 atoms, 36 k-points, 3 steps): 13 min on 16 vCPUs (AMD EPYC).", "VASP, MS2 single point with band energies (24 atoms, 36 k-points, bands at 56 k-points): 7.2 min on 16 vCPUs (Intel Xeon).", "Together these used 7.2 vCPU-hours."]}}